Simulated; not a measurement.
{"formula": "CdSnP2", "space_group": "I-42d", "property": "the electronic and static permittivities, Born charges and optical vibrations at Γ", "method": {"name": "the dielectric response, starting from the crystal as relaxed in revPBE+D3", "program": "our DFT code", "run_in": "revPBE+D3", "as_run": ["Our DFT code calculated the response to a field and the vibrations at Γ by perturbation theory in revPBE+D3, for the relaxed crystal."], "by_quantity": ["birefringence: revPBE+D3, of the electrons alone, at long wavelengths; in size", "refractive index: revPBE+D3, of the electrons alone, at long wavelengths"], "in_general": "Perturbation theory gives the electronic permittivity and, except in most magnets, the Born charges. Where it can't take the ground state's functional, another stands in. Harmonic vibrations give the ions' part. Against measurements, r²SCAN's electronic permittivity was typically 5% off (HSE06's 2%), at worst 31% high or 66% low, and the top frequency 3%. Across 120 crystals, r²SCAN's static permittivity was typically 4% off below 20, and 21% above. Our DFT code gives the electrons' response and force constants. A repeat uses VASP. Our own scripts take slopes where runs give only forces or Berry phases, impose symmetry and sum rules, find the modes, and apply Gonze and Lee's formulas.", "caveats": ["In our tests r²SCAN's ε∞ was 7% above measurement in GaAs, but 29% in Cu₂O, whose band edge has d states."]}, "notes": ["Our DFT code calculated the response to a field and the vibrations at Γ by perturbation theory in revPBE+D3, for the relaxed crystal."], "caution": "Some of these results are doubtful; see the notes after them.", "structure": {"cell": {"a": 5.883, "c": 11.486}, "sites": [["Cd", "4a", 0, 0, 0], ["Sn", "4b", 0, 0, 0.5], ["P", "8d", 0.2554, 0.25, 0.125]], "relaxed_in": "revPBE+D3", "starting_structure": "a calculated one from the Materials Project"}, "values": {"electronic_permittivity": 11.88, "static_permittivity": 14.4, "refractive_index": 3.446, "birefringence": 0.058, "lowest_optical_vibration_at_Γ_in_cm⁻¹": 49, "highest_vibration_at_Γ_without_the_longitudinal_shift_in_cm⁻¹": 352, "highest_vibration_at_Γ_with_the_longitudinal_shift_in_cm⁻¹": 361}, "notes_on_the_results": {"notes": ["Electronic permittivity ε∞, with the ions held: 11.74 in the plane of a and b and 12.14 along c, with a mean of 11.88. Well below the gap and above the vibrations, the mean gives a refractive index of 3.446, and the birefringence is 0.058, with the higher index for a field along c. In revPBE+D3, whose gaps are usually too narrow, the least direct gap is only 0.57 eV, so the index and the figures that follow from it may be too large. In our tests r²SCAN's ε∞ was 7% above measurement in GaAs, but 29% in Cu₂O, whose band edge has d states.", "Born charges in e, as means over directions: Cd +2.00, Sn +2.67, P −2.33 (principal values −2.62, −2.22 and −2.15).", "Static permittivity, with the ions free and the cell held: 14.3 in the plane of a and b and 14.7 along c, with a mean of 14.4. Of the 2.54 that the ions add to the mean, 0.72 comes from the vibration at 316 cm⁻¹ (kinetic energy 79% P and 17% Sn), 0.70 from that at 282 cm⁻¹ (82% P and 13% Cd) and 0.69 from that at 287 cm⁻¹ (84% P and 14% Cd). The lowest vibration that adds 0.1 or more is at 151 cm⁻¹ (49% Cd and 48% Sn), and adds 0.10. The polar vibrations' mean frequency, weighted by what each adds and taken over inverse squares, is 282 cm⁻¹. That leaves out those under 151 cm⁻¹, which together add only 0.03.", "Optical vibrations at Γ, without the longitudinal shift, in cm⁻¹: 49* (×2), 69*, 72, 89* (×2), 151* (×2), 175, 282*, 287* (×2), 289, 301, 316* (×2), 329, 341* (×2), 342, 352*. Those marked * are infrared-active. The lowest one's kinetic energy is 68% Cd, 17% Sn and 15% P, and the highest one's 87% P and 12% Sn. With the field that a long polar wave brings, the highest frequency in any direction is 361 cm⁻¹."], "on_the_method": {"caveats": ["In revPBE+D3, whose gaps are usually too narrow, the least direct gap is only 0.57 eV, so the index and the figures that follow from it may be too large."]}}, "run_times": {"this_calculation": ["Our DFT code, revPBE+D3 DFPT Γ-point phonons, permittivity and Born charges with their ground state (8 atoms, 200 k-points, 5,280-point non-uniform k-mesh for the field's response in a reduced basis): 20 min on 32 vCPUs (Intel Xeon)."]}}